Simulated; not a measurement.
{"formula": "Sc4RuBi", "space_group": "C2/c", "property": "Bader charges", "method": {"name": "r²SCAN, with Bader's analysis of the density", "program": "our DFT code", "known_error": "In our tests on over 100 crystals, our DFT code's and VASP's mean charges of an element differed by 0.01 e in the median, and by about 0.3 e at most, in perchlorates, where our DFT code's match a calculation with all the electrons."}, "notes": ["A Bader charge is not an oxidation state: in a salt it's usually smaller, and in an alloy it also counts how the atoms share the space.", "Our own script averages the atoms' charges, and gives any maximum of the density on a bond between two like atoms of a non-metal or metalloid to those atoms.", "Electrons between the atoms, as in an electride, count as an atom's unless the density has a maximum there.", "The values leave out spin–orbit coupling."], "caution": "The crystal's structure or ground state is in some doubt; see the notes after the results.", "structure": {"cell": {"a": 8.51, "b": 12.591, "c": 5.822, "beta": 114.49}, "sites": [["Sc", "8f", 0.1081, 0.167, 0.0693], ["Sc", "8f", 0.2283, 0.4285, 0.3476], ["Ru", "4e", 0, 0.0002, 0.25], ["Bi", "4e", 0, 0.6283, 0.25]], "relaxed_in": "r²SCAN", "starting_structure": "a calculated one from the Alexandria database"}, "values": {"mean_charges_e": {"Sc": 1.25, "Ru": -2.93, "Bi": -2.07}, "mean_basin_volumes_Å3": {"Sc": 15.8, "Ru": 33.3, "Bi": 45.5}}, "ground_state": {"method": "r²SCAN", "program": "our DFT code", "energy_above_hull_meV_per_atom": 58, "magnetic_order": "ferromagnetic", "kind_of_order_is_decided_in_this_method": false}, "notes_on_the_results": {"notes": ["The remaining notes are on the crystal's structure and ground state.", "The magnetic order is undecided, since the lowest states are too close to rank with confidence. DFT often gives a metal weak moments that the real one lacks, so this one's may not be real."]}, "run_times": {"this_property": ["Our DFT code, r²SCAN single point with Bader charges (12 atoms, 320 k-points, spin-polarised): 59 s on 16 vCPUs (AMD EPYC)."]}}